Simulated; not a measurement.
{"formula": "Cs2RhAgH6", "space_group": "P-3m1", "property": "elastic stiffness", "method": {"name": "r²SCAN, from the stresses under strains of about 1% with the atoms relaxed, at 0 K", "program": "dft", "known_error": "In our tests of r²SCAN on semiconductors and insulators without moments, the bulk modulus was typically 6% from the measured one (167 crystals), and the shear modulus 4%, mostly too high (57)."}, "notes": ["The constants are the independent ones, in Voigt's notation, with x along a and y in the plane of a and b.", "The first three moduli are a polycrystal's, as Hill's means of Reuss's and Voigt's bounds, and they give the sound speeds and the Debye temperature. The hydrostatic bulk modulus is a single crystal's, in the limit of zero pressure. The minimum conductivity is Cahill's estimate of what vibrations alone would carry in the same solid fully disordered, at high temperature, and isn't the crystal's.", "An elastically stable crystal can still have unstable vibrations.", "The remaining notes are on the crystal's structure and ground state.", "The gap in r²SCAN is typically 20 to 30% too narrow, by our tests."], "caution": "Some of these results are doubtful; see the notes after them.", "values": {"bulk_modulus_GPa": 21.0, "shear_modulus_GPa": 9.1, "young_modulus_GPa": 24.0, "poisson_ratio": 0.31, "elastically_stable": true, "elastic_constants_GPa": {"C11": 30.9, "C12": 12.9, "C13": 1.8, "C33": 114, "C44": 2.6, "C14": -0.6}, "density_g_per_cm3": 4.44, "hydrostatic_bulk_modulus_GPa": 18.8, "bulk_modulus_bounds_GPa": [18.8, 23.2], "shear_modulus_bounds_GPa": [4.9, 13.4], "universal_anisotropy_index": 9.1, "bulk_over_shear_modulus": 2.29, "young_moduli_along_x_y_z_GPa": [25.2, 25.2, 114], "linear_compressibilities_along_x_y_z_per_TPa": [22.5, 22.5, 8.08], "longitudinal_sound_speed_km_per_s": 2.73, "transverse_sound_speed_km_per_s": 1.44, "mean_sound_speed_km_per_s": 1.61, "debye_temperature_K": 182, "minimum_lattice_thermal_conductivity_W_per_m_K": 0.45}, "structure": {"cell": {"a": 6.267, "c": 5.307}, "sites": [["Cs", "2d", "1/3", "2/3", 0.2577], ["Rh", "1a", 0, 0, 0], ["Ag", "1b", 0, 0, 0.5], ["H", "6i", 0.1272, 0.8728, 0.8217]], "relaxed_in": "r²SCAN", "starting_structure": "a calculated one from the Alexandria database"}, "ground_state": {"method": "r²SCAN", "program": "dft", "energy_above_hull_meV_per_atom": 0, "magnetic_order": "none"}, "notes_on_the_results": {"notes": ["The crystal is so anisotropic that its polycrystal's shear modulus, and what follows from that, is only a rough guide."]}, "run_times": {"this_property": ["r²SCAN relaxation in a fixed cell for the elastic constants, 4 runs (10 atoms, 150 k-points): from 8 s (4 steps) to 22 s (5 steps) on 16 vCPUs (Intel Xeon), summing to 54 s.", "r²SCAN relaxation in a fixed cell for the elastic constants (10 atoms, 150 k-points, 3 steps): 17 s on 4 vCPUs (Intel Xeon).", "Together these used 16 vCPU-minutes."]}}